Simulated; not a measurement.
{"formula": "Y2S3", "space_group": "Pnma", "property": "point defect", "of": {"defect": "S vacancy", "site": ["S", "4c", 0.273, 0.25, 0.1949]}, "method": {"name": "r²SCAN supercell at one k-point, searched from several starting structures in PBEsol, corrected for its size, and set against HSE06's band edges", "program": "VASP 6.6.1, with our DFT code for the band edges and the permittivity, and pydefect 0.10.1 for the correction", "known_error": "Seven anion vacancies' levels were 0.6 eV from measured ones on average; formation energies were 0.5 eV off for Schottky and Frenkel pairs, nearly all in halides, and a like calculation of neutral oxygen vacancies was 0.8 eV off."}, "notes": ["The remaining notes are on the crystal's structure and ground state.", "A real form can lie above another if it is made at high pressure or temperature. DFT can also misrank two forms, as r²SCAN puts rutile above anatase, and hcp Co above bcc."], "caution": "Some of these results are doubtful; see the notes after them.", "structure": {"cell": {"a": 10.638, "b": 3.872, "c": 10.512}, "sites": [["Y", "4c", 0.0099, 0.25, 0.1869], ["Y", "4c", 0.1916, 0.25, 0.5046], ["S", "4c", 0.1188, 0.25, 0.9445], ["S", "4c", 0.273, 0.25, 0.1949], ["S", "4c", 0.4535, 0.25, 0.8729]], "relaxed_in": "r²SCAN", "starting_structure": "a calculated one from the Materials Project"}, "values": {"host_band_gap_eV": 1.45, "stable_charges": [2, 1, 0], "further_charges_may_be_stable": true, "transition_levels": [{"charges": "+2/+1", "above_valence_band_eV": 1.37, "below_conduction_band_eV": 0.09, "kind": "shallow donor"}, {"charges": "+1/0", "above_valence_band_eV": 1.43, "below_conduction_band_eV": 0.02, "kind": "shallow donor"}], "formation_energy_with_fermi_level_at_valence_band_top_eV": {"+2": -2.54, "+1": -1.18, "0": 0.25}, "formation_energy_with_fermi_level_in_mid_gap_eV": -1.09, "growth_for_these_energies": {"favours_the_defect": "most", "chemical_potentials_from_elements_at_0_K_eV": {"S": -2.24}, "in_equilibrium_with": ["solid Y₁₅S₂₂ (structure by analogy)"]}, "opposite_growth": {"chemical_potentials_from_elements_at_0_K_eV": {"S": -0.07}, "in_equilibrium_with": ["solid YS₂ from OQMD"], "adds_to_formation_energy_eV": 2.18}}, "ground_state": {"method": "r²SCAN", "program": "our DFT code", "energy_above_hull_meV_per_atom": 17, "magnetic_order": "none"}, "notes_on_the_results": {"notes": ["Charges from +2 to 0 were calculated, in a supercell of 60 atoms whose images lie 10.5 Å apart. There, at one mean-value k-point, away from Γ, VASP relaxed seven defect structures with PBEsol, and then, with r²SCAN, the best at each charge that the defect held. A relaxation stops, often at its first step in the second functional, once it is predicted to gain under 4 meV more in the first or 8 meV in the second, and that gain is counted. One that runs out of steps may have up to 50 meV left. The size correction (after Kumagai and Oba) uses a static permittivity of 16.5 to 18.2 by axis. Of three sites it is on the one that is lowest at a charge of +2, by 0.40 and 1.39 eV in PBEsol. Its other charges were started only there, and on another site its levels may differ.", "Aligned by the mean electrostatic potential, HSE06's valence-band top lies 0.37 eV below r²SCAN's, and its conduction-band bottom 0.08 eV above r²SCAN's, whose gap is 1.00 eV with the supercell's settings. Unless it is said below, a deep level stays put while those edges move, so its depth changes by that edge's shift.", "The level (+2/+1) is shallow: no deeper state of its electron was found by a search that began in PBEsol, and a hydrogen-like model with a calculated band mass of 0.47 free-electron masses binds it by roughly 0.087 eV. The level (+1/0) is shallow: no deeper state of its electron was found by a search that began in PBEsol, and a hydrogen-like model with a calculated band mass of 0.47 free-electron masses binds it by roughly 0.022 eV.", "At a charge of +2, its 5 nearest Y (at first 2.80 to 3.37 Å away) move about 0.25 Å outwards, and its nearest S (at first 3.10 Å away) moves about 0.5 Å inwards.", "No run was made at a negative charge, since the search stops where PBEsol shows no level of the defect's own for more electrons, so such a state isn't ruled out.", "With the Fermi level less than 1.27 eV above the valence-band top its energy is below zero, so it would form until it had pushed the Fermi level back.", "The remaining notes are on the crystal's structure and ground state.", "The crystal lies 17 meV per atom above another structure of this formula, one built by analogy with a form of Tm₂S₃, in space group Ia-3.", "Another structure of this formula, a measured one (COD 4030479) in space group P2_1/m, lies 7 meV per atom below the crystal.", "At its size, the gap in r²SCAN is typically 20 to 40% too narrow, by our tests, and can be under half the real one."]}, "run_times": {"this_property": ["Our DFT code, r²SCAN single point (20 atoms, 24 k-points): 11 s on 4 vCPUs (Intel Xeon).", "Our DFT code, HSE06 single point (20 atoms, 32 k-points): 57 s on 32 vCPUs (Intel Xeon).", "Our DFT code, r²SCAN single point with band energies (20 atoms, 48 k-points, bands at 4 k-points): 18 s on 4 vCPUs (Intel Xeon).", "Our DFT code, r²SCAN DFPT Γ-point phonons, permittivity and Born charges with their ground state (20 atoms, 72 k-points, further k-points of its own for the field's response): 2.7 min on 16 vCPUs (AMD EPYC).", "pydefect, finite-size charge corrections, 6 runs: 1 to 2 s each on 4 vCPUs (AMD EPYC), summing to 9 s.", "Its runs, timed or not, include those on the perfect crystal, and any on an element, but not those behind its hull of competing phases."]}}